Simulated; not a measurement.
{"formula": "Bi2Cu(SeO3)4", "space_group": "P2_1/c", "property": "infrared spectrum", "method": {"name": "r²SCAN, from the harmonic vibrations at Γ and the Born charges, with those charges from Berry phases, and with the electronic permittivity in HSE06", "program": "dft", "known_error": "In our tests of r²SCAN on 200 measured infrared and Raman lines of 41 crystals, half of the frequencies were within 1.6% and nine in ten within 7%, soft ones worst, but no intensity was compared with a measurement; none of those tests was on a magnet."}, "notes": ["By symmetry, the optical modes are 27Ag + 27Bg, seen in Raman spectra alone; and 29Au + 28Bu, seen in infrared spectra alone.", "Only a few kinds of bond are examined in naming a mode's motion, so it may also stretch others.", "The lines are at their harmonic, transverse frequencies. Stability away from Γ wasn't calculated. Intensities are areas, averaged over directions and for a mole of the formula as it's written. A relative one has the largest as 100, and is null where symmetry forbids the line. Brackets give the direction of the field that is absorbed. Only the main shares of the kinetic energy are given.", "The values leave out spin–orbit coupling.", "The remaining notes are on the crystal's structure and ground state.", "r²SCAN can choose the wrong magnetic order, or give one to a crystal that really has none."], "caution": "Some of these results are doubtful; see the notes after them.", "values": {"infrared_active_lines": 57, "strongest_line_cm-1": 647, "its_intensity_km_per_mol": 1775, "total_intensity_km_per_mol": 12954, "highest_polar_longitudinal_frequency_cm-1": 842, "lines": [{"frequency_cm-1": 28, "symmetry": "Ag", "relative_intensity": null, "raman_active": true, "kinetic_energy": "Bi 66%, Se 19%, O 15%"}, {"frequency_cm-1": 31, "symmetry": "Ag", "relative_intensity": null, "raman_active": true, "kinetic_energy": "Bi 64%, Se 21%"}, {"frequency_cm-1": 43, "symmetry": "Au (∥ b)", "relative_intensity": 0, "raman_active": false, "kinetic_energy": "Se 42%, O 28%, Cu 21%", "motion": "shifts SeO₃ groups"}, {"frequency_cm-1": 45, "symmetry": "Bg", "relative_intensity": null, "raman_active": true, "kinetic_energy": "Bi 46%, Se 33%, O 20%"}, {"frequency_cm-1": 51, "symmetry": "Au (∥ b)", "relative_intensity": 0, "raman_active": false, "kinetic_energy": "Bi 49%, Se 23%, O 16%"}, {"frequency_cm-1": 52, "symmetry": "Bu (⊥ b)", "relative_intensity": 2, "raman_active": false, "kinetic_energy": "Bi 35%, Se 26%, O 23%"}, {"frequency_cm-1": 54, "symmetry": "Bg", "relative_intensity": null, "raman_active": true, "kinetic_energy": "Bi 82%"}, {"frequency_cm-1": 57, "symmetry": "Bu (⊥ b)", "relative_intensity": 2, "raman_active": false, "kinetic_energy": "Bi 50%, Se 26%"}, {"frequency_cm-1": 58, "symmetry": "Ag", "relative_intensity": null, "raman_active": true, "kinetic_energy": "Bi 75%, Se 15%"}, {"frequency_cm-1": 61, "symmetry": "Bu (⊥ b)", "relative_intensity": 1, "raman_active": false, "kinetic_energy": "Bi 43%, Se 22%, O 18%"}, {"frequency_cm-1": 62, "symmetry": "Au (∥ b)", "relative_intensity": 0, "raman_active": false, "kinetic_energy": "Bi 34%, Cu 30%, O 19%"}, {"frequency_cm-1": 67, "symmetry": "Au (∥ b)", "relative_intensity": 0, "raman_active": false, "kinetic_energy": "Se 39%, O 32%, Bi 16%", "motion": "shifts SeO₃ groups"}, {"frequency_cm-1": 76, "symmetry": "Bg", "relative_intensity": null, "raman_active": true, "kinetic_energy": "Bi 36%, O 34%, Se 30%"}, {"frequency_cm-1": 88, "symmetry": "Bu (⊥ b)", "relative_intensity": 2, "raman_active": false, "kinetic_energy": "Cu 37%, Se 35%, O 25%", "motion": "shifts SeO₃ groups"}, {"frequency_cm-1": 90, "symmetry": "Ag", "relative_intensity": null, "raman_active": true, "kinetic_energy": "Se 38%, O 34%, Bi 28%", "motion": "shifts SeO₃ groups"}, {"frequency_cm-1": 91, "symmetry": "Bg", "relative_intensity": null, "raman_active": true, "kinetic_energy": "O 56%, Se 32%", "motion": "shifts SeO₃ groups"}, {"frequency_cm-1": 96, "symmetry": "Bu (⊥ b)", "relative_intensity": 17, "raman_active": false, "kinetic_energy": "Se 34%, O 29%, Bi 23%", "motion": "shifts SeO₃ groups"}, {"frequency_cm-1": 99, "symmetry": "Au (∥ b)", "relative_intensity": 0, "raman_active": false, "kinetic_energy": "O 41%, Se 38%", "motion": "shifts SeO₃ groups"}, {"frequency_cm-1": 102, "symmetry": "Ag", "relative_intensity": null, "raman_active": true, "kinetic_energy": "Se 45%, O 42%", "motion": "shifts SeO₃ groups"}, {"frequency_cm-1": 106, "symmetry": "Bu (⊥ b)", "relative_intensity": 29, "raman_active": false, "kinetic_energy": "O 42%, Se 32%, Bi 20%", "motion": "shifts SeO₃ groups"}, {"frequency_cm-1": 111, "symmetry": "Au (∥ b)", "relative_intensity": 1, "raman_active": false, "kinetic_energy": "O 49%, Bi 26%, Se 21%"}, {"frequency_cm-1": 113, "symmetry": "Ag", "relative_intensity": null, "raman_active": true, "kinetic_energy": "Se 48%, O 46%", "motion": "shifts SeO₃ groups"}, {"frequency_cm-1": 114, "symmetry": "Bg", "relative_intensity": null, "raman_active": true, "kinetic_energy": "Se 53%, O 37%", "motion": "shifts SeO₃ groups"}, {"frequency_cm-1": 116, "symmetry": "Ag", "relative_intensity": null, "raman_active": true, "kinetic_energy": "Se 40%, O 40%, Bi 19%", "motion": "shifts SeO₃ groups"}, {"frequency_cm-1": 119, "symmetry": "Bg", "relative_intensity": null, "raman_active": true, "kinetic_energy": "Se 45%, O 44%", "motion": "shifts SeO₃ groups"}, {"frequency_cm-1": 122, "symmetry": "Bu (⊥ b)", "relative_intensity": 5, "raman_active": false, "kinetic_energy": "O 48%, Se 35%"}, {"frequency_cm-1": 123, "symmetry": "Au (∥ b)", "relative_intensity": 2, "raman_active": false, "kinetic_energy": "Bi 31%, Se 28%, Cu 26%"}, {"frequency_cm-1": 125, "symmetry": "Ag", "relative_intensity": null, "raman_active": true, "kinetic_energy": "Se 57%, O 38%", "motion": "shifts SeO₃ groups"}, {"frequency_cm-1": 127, "symmetry": "Bg", "relative_intensity": null, "raman_active": true, "kinetic_energy": "O 54%, Se 37%"}, {"frequency_cm-1": 136, "symmetry": "Au (∥ b)", "relative_intensity": 0, "raman_active": false, "kinetic_energy": "O 77%, Se 17%", "motion": "turns SeO₃ groups"}, {"frequency_cm-1": 140, "symmetry": "Bu (⊥ b)", "relative_intensity": 2, "raman_active": false, "kinetic_energy": "O 75%, Se 18%", "motion": "turns SeO₃ groups"}, {"frequency_cm-1": 149, "symmetry": "Bg", "relative_intensity": null, "raman_active": true, "kinetic_energy": "Se 42%, Bi 33%, O 26%", "motion": "shifts SeO₃ groups"}, {"frequency_cm-1": 150, "symmetry": "Ag", "relative_intensity": null, "raman_active": true, "kinetic_energy": "O 72%, Se 26%", "motion": "turns SeO₃ groups"}, {"frequency_cm-1": 152, "symmetry": "Au (∥ b)", "relative_intensity": 9, "raman_active": false, "kinetic_energy": "Se 49%, O 35%"}, {"frequency_cm-1": 154, "symmetry": "Bu (⊥ b)", "relative_intensity": 1, "raman_active": false, "kinetic_energy": "O 52%, Se 39%"}, {"frequency_cm-1": 154, "symmetry": "Ag", "relative_intensity": null, "raman_active": true, "kinetic_energy": "O 51%, Se 46%", "motion": "shifts SeO₃ groups"}, {"frequency_cm-1": 158, "symmetry": "Bg", "relative_intensity": null, "raman_active": true, "kinetic_energy": "O 61%, Se 31%", "motion": "turns SeO₃ groups"}, {"frequency_cm-1": 162, "symmetry": "Au (∥ b)", "relative_intensity": 4, "raman_active": false, "kinetic_energy": "O 53%, Se 24%"}, {"frequency_cm-1": 164, "symmetry": "Bg", "relative_intensity": null, "raman_active": true, "kinetic_energy": "O 50%, Se 44%"}, {"frequency_cm-1": 168, "symmetry": "Ag", "relative_intensity": null, "raman_active": true, "kinetic_energy": "O 60%, Se 32%"}, {"frequency_cm-1": 174, "symmetry": "Au (∥ b)", "relative_intensity": 4, "raman_active": false, "kinetic_energy": "O 50%, Se 23%, Bi 23%"}, {"frequency_cm-1": 176, "symmetry": "Bg", "relative_intensity": null, "raman_active": true, "kinetic_energy": "O 67%, Se 32%", "motion": "turns SeO₃ groups"}, {"frequency_cm-1": 177, "symmetry": "Bu (⊥ b)", "relative_intensity": 1, "raman_active": false, "kinetic_energy": "O 57%, Se 28%"}, {"frequency_cm-1": 183, "symmetry": "Bu (⊥ b)", "relative_intensity": 2, "raman_active": false, "kinetic_energy": "O 73%, Se 17%"}, {"frequency_cm-1": 185, "symmetry": "Ag", "relative_intensity": null, "raman_active": true, "kinetic_energy": "O 65%, Se 29%"}, {"frequency_cm-1": 188, "symmetry": "Au (∥ b)", "relative_intensity": 4, "raman_active": false, "kinetic_energy": "O 51%, Se 28%, Bi 17%"}, {"frequency_cm-1": 202, "symmetry": "Bg", "relative_intensity": null, "raman_active": true, "kinetic_energy": "Se 40%, Bi 38%, O 22%"}, {"frequency_cm-1": 208, "symmetry": "Bu (⊥ b)", "relative_intensity": 7, "raman_active": false, "kinetic_energy": "O 50%, Cu 41%"}, {"frequency_cm-1": 214, "symmetry": "Au (∥ b)", "relative_intensity": 1, "raman_active": false, "kinetic_energy": "O 52%, Cu 35%"}, {"frequency_cm-1": 230, "symmetry": "Au (∥ b)", "relative_intensity": 0, "raman_active": false, "kinetic_energy": "Cu 43%, O 33%, Se 22%"}, {"frequency_cm-1": 232, "symmetry": "Bu (⊥ b)", "relative_intensity": 1, "raman_active": false, "kinetic_energy": "Cu 43%, O 37%, Se 19%"}, {"frequency_cm-1": 251, "symmetry": "Ag", "relative_intensity": null, "raman_active": true, "kinetic_energy": "O 95%", "motion": "turns SeO₃ groups"}, {"frequency_cm-1": 271, "symmetry": "Bg", "relative_intensity": null, "raman_active": true, "kinetic_energy": "O 96%", "motion": "turns SeO₃ groups"}, {"frequency_cm-1": 288, "symmetry": "Bu (⊥ b)", "relative_intensity": 20, "raman_active": false, "kinetic_energy": "O 85%", "motion": "turns SeO₃ groups"}, {"frequency_cm-1": 292, "symmetry": "Au (∥ b)", "relative_intensity": 5, "raman_active": false, "kinetic_energy": "O 48%, Cu 31%, Se 21%"}, {"frequency_cm-1": 296, "symmetry": "Ag", "relative_intensity": null, "raman_active": true, "kinetic_energy": "O 95%", "motion": "turns SeO₃ groups"}, {"frequency_cm-1": 297, "symmetry": "Bu (⊥ b)", "relative_intensity": 0, "raman_active": false, "kinetic_energy": "O 58%, Cu 25%, Se 17%"}, {"frequency_cm-1": 304, "symmetry": "Bg", "relative_intensity": null, "raman_active": true, "kinetic_energy": "O 91%", "motion": "turns SeO₃ groups"}, {"frequency_cm-1": 305, "symmetry": "Au (∥ b)", "relative_intensity": 0, "raman_active": false, "kinetic_energy": "O 94%", "motion": "turns SeO₃ groups"}, {"frequency_cm-1": 316, "symmetry": "Ag", "relative_intensity": null, "raman_active": true, "kinetic_energy": "O 87%"}, {"frequency_cm-1": 326, "symmetry": "Bu (⊥ b)", "relative_intensity": 19, "raman_active": false, "kinetic_energy": "O 80%", "motion": "bends SeO₃ groups"}, {"frequency_cm-1": 327, "symmetry": "Bg", "relative_intensity": null, "raman_active": true, "kinetic_energy": "O 87%", "motion": "bends SeO₃ groups"}, {"frequency_cm-1": 339, "symmetry": "Au (∥ b)", "relative_intensity": 1, "raman_active": false, "kinetic_energy": "O 76%, Se 18%", "motion": "bends SeO₃ groups"}, {"frequency_cm-1": 345, "symmetry": "Ag", "relative_intensity": null, "raman_active": true, "kinetic_energy": "O 86%", "motion": "bends SeO₃ groups"}, {"frequency_cm-1": 353, "symmetry": "Bu (⊥ b)", "relative_intensity": 33, "raman_active": false, "kinetic_energy": "O 86%", "motion": "bends SeO₃ groups"}, {"frequency_cm-1": 353, "symmetry": "Ag", "relative_intensity": null, "raman_active": true, "kinetic_energy": "O 90%", "motion": "bends SeO₃ groups"}, {"frequency_cm-1": 354, "symmetry": "Bu (⊥ b)", "relative_intensity": 10, "raman_active": false, "kinetic_energy": "O 78%, Se 17%", "motion": "bends SeO₃ groups"}, {"frequency_cm-1": 358, "symmetry": "Bg", "relative_intensity": null, "raman_active": true, "kinetic_energy": "O 94%"}, {"frequency_cm-1": 364, "symmetry": "Au (∥ b)", "relative_intensity": 14, "raman_active": false, "kinetic_energy": "O 89%", "motion": "bends SeO₃ groups"}, {"frequency_cm-1": 374, "symmetry": "Bg", "relative_intensity": null, "raman_active": true, "kinetic_energy": "O 89%", "motion": "bends SeO₃ groups"}, {"frequency_cm-1": 375, "symmetry": "Au (∥ b)", "relative_intensity": 0, "raman_active": false, "kinetic_energy": "O 77%"}, {"frequency_cm-1": 380, "symmetry": "Ag", "relative_intensity": null, "raman_active": true, "kinetic_energy": "O 79%, Se 21%", "motion": "bends SeO₃ groups"}, {"frequency_cm-1": 380, "symmetry": "Bu (⊥ b)", "relative_intensity": 8, "raman_active": false, "kinetic_energy": "O 79%, Se 20%", "motion": "bends SeO₃ groups"}, {"frequency_cm-1": 383, "symmetry": "Bg", "relative_intensity": null, "raman_active": true, "kinetic_energy": "O 80%, Se 18%", "motion": "bends SeO₃ groups"}, {"frequency_cm-1": 386, "symmetry": "Au (∥ b)", "relative_intensity": 0, "raman_active": false, "kinetic_energy": "O 79%", "motion": "bends SeO₃ groups"}, {"frequency_cm-1": 416, "symmetry": "Ag", "relative_intensity": null, "raman_active": true, "kinetic_energy": "O 99%", "motion": "bends SeO₃ groups"}, {"frequency_cm-1": 421, "symmetry": "Bg", "relative_intensity": null, "raman_active": true, "kinetic_energy": "O 98%", "motion": "bends SeO₃ groups"}, {"frequency_cm-1": 427, "symmetry": "Bu (⊥ b)", "relative_intensity": 10, "raman_active": false, "kinetic_energy": "O 80%, Cu 18%", "motion": "stretches Cu–O"}, {"frequency_cm-1": 428, "symmetry": "Au (∥ b)", "relative_intensity": 9, "raman_active": false, "kinetic_energy": "O 81%, Cu 15%", "motion": "stretches Cu–O"}, {"frequency_cm-1": 466, "symmetry": "Ag", "relative_intensity": null, "raman_active": true, "kinetic_energy": "O 79%, Se 21%", "motion": "bends SeO₃ groups"}, {"frequency_cm-1": 473, "symmetry": "Bu (⊥ b)", "relative_intensity": 43, "raman_active": false, "kinetic_energy": "O 80%, Se 19%", "motion": "bends SeO₃ groups"}, {"frequency_cm-1": 480, "symmetry": "Au (∥ b)", "relative_intensity": 18, "raman_active": false, "kinetic_energy": "O 85%", "motion": "bends SeO₃ groups"}, {"frequency_cm-1": 487, "symmetry": "Bg", "relative_intensity": null, "raman_active": true, "kinetic_energy": "O 86%", "motion": "bends SeO₃ groups"}, {"frequency_cm-1": 499, "symmetry": "Ag", "relative_intensity": null, "raman_active": true, "kinetic_energy": "O 83%, Se 17%", "motion": "bends SeO₃ groups"}, {"frequency_cm-1": 525, "symmetry": "Bg", "relative_intensity": null, "raman_active": true, "kinetic_energy": "O 85%, Se 15%", "motion": "bends SeO₃ groups"}, {"frequency_cm-1": 534, "symmetry": "Bu (⊥ b)", "relative_intensity": 32, "raman_active": false, "kinetic_energy": "O 78%", "motion": "bends SeO₃ groups"}, {"frequency_cm-1": 541, "symmetry": "Au (∥ b)", "relative_intensity": 23, "raman_active": false, "kinetic_energy": "O 79%", "motion": "bends SeO₃ groups"}, {"frequency_cm-1": 644, "symmetry": "Ag", "relative_intensity": null, "raman_active": true, "kinetic_energy": "O 86%", "motion": "stretches Se–O antisymmetrically"}, {"frequency_cm-1": 644, "symmetry": "Au (∥ b)", "relative_intensity": 53, "raman_active": false, "kinetic_energy": "O 85%", "motion": "stretches Se–O antisymmetrically"}, {"frequency_cm-1": 647, "symmetry": "Bu (⊥ b)", "relative_intensity": 100, "raman_active": false, "kinetic_energy": "O 86%", "motion": "stretches Se–O antisymmetrically"}, {"frequency_cm-1": 651, "symmetry": "Bg", "relative_intensity": null, "raman_active": true, "kinetic_energy": "O 86%", "motion": "stretches Se–O antisymmetrically"}, {"frequency_cm-1": 659, "symmetry": "Au (∥ b)", "relative_intensity": 27, "raman_active": false, "kinetic_energy": "O 86%", "motion": "stretches Se–O antisymmetrically"}, {"frequency_cm-1": 688, "symmetry": "Ag", "relative_intensity": null, "raman_active": true, "kinetic_energy": "O 86%", "motion": "stretches Se–O antisymmetrically"}, {"frequency_cm-1": 690, "symmetry": "Bu (⊥ b)", "relative_intensity": 33, "raman_active": false, "kinetic_energy": "O 86%", "motion": "stretches Se–O antisymmetrically"}, {"frequency_cm-1": 693, "symmetry": "Bg", "relative_intensity": null, "raman_active": true, "kinetic_energy": "O 86%", "motion": "stretches Se–O antisymmetrically"}, {"frequency_cm-1": 708, "symmetry": "Bu (⊥ b)", "relative_intensity": 57, "raman_active": false, "kinetic_energy": "O 84%, Se 16%", "motion": "stretches Se–O antisymmetrically"}, {"frequency_cm-1": 709, "symmetry": "Ag", "relative_intensity": null, "raman_active": true, "kinetic_energy": "O 84%, Se 15%", "motion": "stretches Se–O antisymmetrically"}, {"frequency_cm-1": 725, "symmetry": "Ag", "relative_intensity": null, "raman_active": true, "kinetic_energy": "O 82%, Se 18%", "motion": "stretches Se–O antisymmetrically"}, {"frequency_cm-1": 725, "symmetry": "Bg", "relative_intensity": null, "raman_active": true, "kinetic_energy": "O 83%, Se 17%", "motion": "stretches Se–O antisymmetrically"}, {"frequency_cm-1": 732, "symmetry": "Au (∥ b)", "relative_intensity": 23, "raman_active": false, "kinetic_energy": "O 85%", "motion": "stretches Se–O antisymmetrically"}, {"frequency_cm-1": 751, "symmetry": "Bu (⊥ b)", "relative_intensity": 54, "raman_active": false, "kinetic_energy": "O 83%, Se 17%", "motion": "stretches Se–O antisymmetrically"}, {"frequency_cm-1": 761, "symmetry": "Au (∥ b)", "relative_intensity": 5, "raman_active": false, "kinetic_energy": "O 86%", "motion": "stretches Se–O"}, {"frequency_cm-1": 772, "symmetry": "Bg", "relative_intensity": null, "raman_active": true, "kinetic_energy": "O 86%", "motion": "stretches Se–O"}, {"frequency_cm-1": 805, "symmetry": "Au (∥ b)", "relative_intensity": 5, "raman_active": false, "kinetic_energy": "O 89%", "motion": "stretches Se–O"}, {"frequency_cm-1": 811, "symmetry": "Bu (⊥ b)", "relative_intensity": 19, "raman_active": false, "kinetic_energy": "O 90%", "motion": "stretches Se–O"}, {"frequency_cm-1": 813, "symmetry": "Bg", "relative_intensity": null, "raman_active": true, "kinetic_energy": "O 89%", "motion": "stretches Se–O"}, {"frequency_cm-1": 813, "symmetry": "Ag", "relative_intensity": null, "raman_active": true, "kinetic_energy": "O 90%", "motion": "stretches Se–O"}, {"frequency_cm-1": 816, "symmetry": "Au (∥ b)", "relative_intensity": 0, "raman_active": false, "kinetic_energy": "O 88%", "motion": "stretches Se–O"}, {"frequency_cm-1": 816, "symmetry": "Bu (⊥ b)", "relative_intensity": 7, "raman_active": false, "kinetic_energy": "O 90%", "motion": "stretches Se–O symmetrically"}, {"frequency_cm-1": 823, "symmetry": "Ag", "relative_intensity": null, "raman_active": true, "kinetic_energy": "O 89%", "motion": "stretches Se–O symmetrically"}, {"frequency_cm-1": 825, "symmetry": "Bg", "relative_intensity": null, "raman_active": true, "kinetic_energy": "O 88%", "motion": "stretches Se–O"}]}, "structure": {"cell": {"a": 4.437, "b": 15.987, "c": 8.222, "beta": 95.18}, "sites": [["Bi", "4e", 0.4932, 0.2282, 0.9579], ["Cu", "2a", 0, 0, 0], ["Se", "4e", 0.0262, 0.6281, 0.8714], ["Se", "4e", 0.4494, 0.5707, 0.2569], ["O", "4e", 0.0509, 0.2194, 0.5239], ["O", "4e", 0.0724, 0.1496, 0.8265], ["O", "4e", 0.2084, 0.0245, 0.2143], ["O", "4e", 0.3291, 0.5714, 0.4476], ["O", "4e", 0.4064, 0.6499, 0.8856], ["O", "4e", 0.4583, 0.1764, 0.2389]], "relaxed_in": "r²SCAN", "starting_structure": "a calculated one from the Materials Project"}, "ground_state": {"method": "r²SCAN", "program": "dft", "energy_above_hull_meV_per_atom": 0, "magnetic_order": "antiferromagnetic", "kind_of_order_is_decided_in_this_method": false}, "notes_on_the_results": {"notes": ["Those differ slightly, which adds to the error of any difference between the runs, and can by itself fail a check.", "The field's k-mesh was a little too coarse. So HSE06's response is corrected by half of the change that PBEsol+U shows from that mesh to a converged one, since HSE06's electronic permittivity changed by about that share in our tests. Uncorrected, the mean electronic permittivity is 3.79. In our tests HSE06's electronic permittivity was 5% below the measured one in MnO, and 7 to 25% below PBEsol+U's in four oxides.", "The Born charges, as means over directions and each element's atoms, are 4.71 for Bi, 2.05 for Cu, 2.86 for Se and −1.91 for O. A line's dipole needn't follow from the mean Born charges, since their principal values run from 1.21 to 2.75 for Cu, from 1.34 to 4.04 for Se and from −3.58 to −0.62 for O.", "The remaining notes are on the crystal's structure and ground state.", "The magnetic order is undecided, since the lowest states are too close to rank with confidence.", "The gap depends on the order: in r²SCAN and on the same k-points, another state, with a net moment of 1.0 μB per formula unit, has a gap that is 0.12 eV narrower.", "Without a U, the gap in r²SCAN of a compound with moments on an open d shell can be several times too narrow."]}, "run_times": {"this_property": ["r²SCAN finite-difference Γ-point phonons with their ground state (38 atoms, 36 k-points, spin-polarised): 78 min on 16 vCPUs (AMD EPYC).", "r²SCAN single point with Berry-phase polarisation, 58 runs (38 atoms, 56 k-points, spin-polarised): 51 to 95 s each on 16 vCPUs (AMD EPYC), summing to 77 min.", "HSE06 single point (38 atoms, 8 k-points, spin-polarised): 89 s on 16 vCPUs (AMD EPYC).", "HSE06 DFPT permittivity and Born charges with their ground state (38 atoms, 8 k-points, spin-polarised): 50 min on 32 vCPUs (AMD EPYC).", "PBEsol+U single point, 3 runs (38 atoms, spin-polarised): from 16 s (16 k-points) to 52 s (72 k-points) on 16 vCPUs (AMD EPYC), summing to 85 s.", "PBEsol+U search for the lowest filling of the orbitals (38 atoms, 6 k-points, spin-polarised, light settings): 45 s on 4 vCPUs (AMD EPYC).", "PBEsol+U single point with band energies, 3 runs (38 atoms, 72 k-points, spin-polarised): from 49 s (bands at 15 k-points) to 86 s (bands at 59 k-points) on 16 vCPUs (AMD EPYC), summing to 3.6 min.", "PBEsol+U DFPT permittivity and Born charges with their ground state (38 atoms, 8 k-points, spin-polarised): 6.9 min on 16 vCPUs (AMD EPYC).", "PBEsol+U DFPT permittivity and Born charges with their ground state (38 atoms, 36 k-points, further k-points of its own for the field's response, spin-polarised): 4.9 min on 16 vCPUs (AMD EPYC).", "Together these used 73 vCPU-hours."]}}